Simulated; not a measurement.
{"formula": "Nb2Fe3Si", "space_group": "P6_3/mmc", "property": "altermagnetism and spin splitting", "method": {"name": "r²SCAN", "program": "dft", "known_error": "Its classing of a given order agreed with a second analysis for all 137 antiferromagnets in our tests, so it is as sure as the calculated order and structure."}, "notes": ["The remaining notes are on the crystal's structure and ground state.", "r²SCAN can give a metal moments that are too large, or that the real one lacks, and can choose the wrong order."], "structure": {"cell": {"a": 4.821, "c": 7.979}, "sites": [["Nb", "4f", "1/3", "2/3", 0.0616], ["Fe", "6h", 0.8304, 0.6608, 0.25], ["Si", "2a", 0, 0, 0]], "relaxed_in": "r²SCAN", "starting_structure": "a calculated one, made by putting other elements into a structure from the Materials Project or the Crystallography Open Database and relaxing it with the learned potential PET-OMat"}, "values": {"is_altermagnet": false, "largest_spin_moment_within_a_sphere_μB": 2.29, "best_other_order_less_best_altermagnet_meV_per_magnetic_atom": -246}, "ground_state": {"method": "r²SCAN", "program": "dft", "energy_above_hull_meV_per_atom": 0, "magnetic_order": "antiferromagnetic"}, "notes_on_the_results": {"notes": ["In the calculated order, spins are parallel out to 4.18 Å, and opposed in all of the Fe–Fe pairs at 4.23 Å and in none at 4.82 Å. The real crystal's pattern can be another.", "It isn't an altermagnet, since an inversion takes one spin's atoms to the other's, which makes the two spins' bands the same at every k-point. Of the orders that were searched, the best altermagnet lies 246 meV per Fe higher. That compares the best order of each sort on the structure and k-points of the search's rougher runs, and so leaves out what each gains by relaxing."]}}